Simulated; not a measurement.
{"material": "amorphous SiO₂/largely crystalline HfO₂ with an oxide layer of 50% Be and 50% Mg, at 10.9×10¹⁴ cations/cm²", "family": "thinner and thicker dipole layers between amorphous silica and largely crystalline hafnia", "design": {"dopant": "Be", "codopant": "Mg", "share": 50, "cations": 12}, "added_cations_1e14_per_cm2": {"Be": 5.44, "Mg": 5.44}, "method": "Learned potentials made this structure. NEP89 quenched the two films, and PET-MAD relaxed them, and then, with every mass set to 25 u, melted the middle of the stack at 5000 K, held it at 3200 K for 4.5 ps, cooled it to 1400 K in 9 ps and then to 100 K, and relaxed it. r²SCAN at 500 eV (PAW, Γ point, dipole correction) then relaxed it for up to 12 steps, towards 0.12 eV/Å. Atoms tagged 0 stayed where the potentials put them, and those tagged 2 moved as one body. The undoped stacks' and crystalline oxides' values were calculated beforehand in the DFT code, with the same PAW files. A threshold shift is the vacuum step of a blank, which is the same stack with a layer of HfO₂, less this stack's. The blank's layer has as many cations as this one. What HSE06 adds to the blank is taken from a blank with eight. No cell was tested for whether bonds still join the silica to the hafnia.", "check_against_measurements": "At this dose the method failed its check. With La, Al and Y, mean shifts from the blank were 0.37 V off, where predicting no shift gives 0.29, though the three came out in the measured order. From the stack with no layer, which wasn't the check's zero, they were 0.20 V off. The measured values were interpolated or scaled from other doses, and the other elements and quantities are unchecked at this one. No measured shift was compared for Be. Measured with Mg alone, in other stacks: −0.2 V (Ritzenthaler et al., ICICDT 2015) and −0.5 V (Sato et al., VLSI Symposium 2008), both at unknown doses.", "limits": "There is no silicon channel, gate metal or fixed charge, and the layer was put at the interface by hand. The potentials have no explicit long-range electrostatics. PET-MAD's energies favour large dipoles more than r²SCAN's do, so it probably exaggerates differences between layers. The slab's free faces can set its gap. The melt's height is fixed by an assumed volume for each oxide, which the added thickness mostly repeats.", "note": "This is one small glass. Its step scatters from glass to glass by 0.6 to 1.2 V, depending on the layer, so only the mean of many is a prediction. A state's shares are as the DFT code divides it among the atoms, and another division would give other shares.", "zero_of_the_shifts": "The blank only adds HfO₂ to HfO₂, which should shift nothing, yet its vacuum step lies 0.41 ± 0.05 V from that of the stack with no layer, for an unknown cause. So the zero of these shifts is unsure by about that much, and those from the blank were mostly more negative than the measured ones. This layer's mean shift is negative from the blank and positive from the stack with no layer, so the calculation doesn't show which way it moves a threshold.", "threshold_shift_of_all_cells_V": {"mean": -0.399, "standard_error": 0.084, "cells": 128, "mean_from_the_stack_with_no_layer": 0.011}, "r2SCAN": {"vacuum_step_hafnia_less_silica_eV": -1.514, "slab_gap_eV": 3.883, "highest_filled_state_shares": {"Si": 0.0, "O": 0.94, "Hf": 0.04, "Mg": 0.0, "Be": 0.02}, "lowest_empty_state_shares": {"Si": 0.0, "O": 0.39, "Hf": 0.61, "Mg": 0.0, "Be": 0.0}, "threshold_shift_V": 0.251, "largest_force_left_eV_per_angstrom": 0.101, "dopants": {"Be": {"effective_coordination_number": 3.32, "oxygen_bond_angstrom": 1.609, "share_of_its_oxygens_on_Si": 0.53, "share_of_its_oxygens_on_Hf": 0.63}, "Mg": {"effective_coordination_number": 4.18, "oxygen_bond_angstrom": 2.04, "share_of_its_oxygens_on_Si": 0.55, "share_of_its_oxygens_on_Hf": 0.5}}, "Si_O_Si_bridges": 40, "oxygens_on_one_Si": 17, "O_O_bonds": 0}, "structure_from_the_learned_potentials": {"cell_angstrom": [10.5, 10.5, 28.0], "elements": "Si Si O O Si O Si O Si Si O O O O O O Si O O Si O O Si O O O O O Si O O O O Si O O Si Si O O Si O Si Si O O Si Si O O O O O O Si O O O O O O O Si O O Si O Si Si O O Si O O O Hf Hf O Hf Hf O Hf Hf O O O O O O Hf O O O O O O O O O Hf Hf O O O Hf Hf O O O Hf O O O O Hf O Hf O O Hf Hf O Hf Hf Hf Hf O O O O O Hf O Hf O O O O O Hf O O O Hf Mg O O Be O Mg Be O O Be Be O O O O Mg O O Mg Mg Mg Be Be O", "tags": "101011110001111000100001101100000001100111100011101010011100011000010001112212221112122122111221222121121112122221211122121121211122221121211122111111111111111111111111", "positions_angstrom": [[1.124, 4.336, 12.106], [3.743, 7.962, 6.094], [2.003, 7.731, 14.402], [6.683, 7.696, 7.989], [2.292, 6.154, 14.335], [1.286, 7.765, 9.537], [7.44, 0.305, 11.282], [2.72, 5.627, 9.146], [7.82, 4.75, 7.147], [2.595, 2.684, 7.424], [5.491, 1.182, 6.26], [8.122, 9.654, 14.225], [8.075, 9.381, 11.714], [7.765, 1.663, 15.086], [6.016, 10.414, 10.558], [7.615, 5.301, 8.666], [2.109, 6.927, 8.404], [10.08, 1.79, 8.26], [6.3, 6.548, 10.464], [6.416, 6.373, 8.874], [4.412, 10.348, 8.222], [3.906, 3.559, 7.743], [4.159, 0.345, 6.686], [8.528, 1.115, 10.369], [7.106, 1.239, 12.585], [9.396, 4.462, 6.984], [5.047, 5.821, 12.581], [7.104, 4.408, 11.625], [6.806, 7.455, 6.377], [1.114, 6.364, 7.272], [6.284, 1.548, 8.757], [2.072, 2.208, 8.86], [2.573, 7.153, 5.242], [4.028, 4.717, 8.864], [5.128, 5.672, 8.211], [2.16, 3.689, 11.045], [10.209, 8.379, 9.451], [6.64, 1.864, 7.191], [7.368, 5.939, 6.122], [2.501, 1.539, 12.285], [4.395, 0.486, 15.673], [10.374, 5.132, 11.479], [10.034, 1.034, 9.743], [9.496, 8.738, 6.449], [3.752, 9.564, 5.794], [1.523, 3.654, 6.75], [5.752, 5.191, 11.277], [2.292, 2.076, 10.589], [4.728, 4.358, 10.31], [0.493, 5.216, 5.054], [1.32, 5.354, 15.36], [6.892, 3.44, 6.914], [3.953, 1.516, 10.336], [9.544, 8.254, 8.01], [1.056, 6.641, 5.68], [9.499, 7.444, 10.519], [10.393, 9.951, 9.679], [0.632, 1.635, 10.764], [3.296, 7.754, 7.658], [2.926, 1.389, 6.533], [8.011, 1.134, 6.794], [0.206, 0.627, 13.728], [5.176, 5.136, 14.059], [10.473, 7.84, 5.497], [5.292, 7.533, 5.762], [9.605, 1.288, 6.766], [10.063, 10.273, 6.384], [5.081, 0.71, 9.479], [0.107, 3.94, 6.046], [7.954, 8.522, 5.907], [10.096, 2.412, 5.658], [8.614, 8.585, 13.023], [3.409, 5.442, 18.475], [8.465, 9.136, 19.249], [1.881, 3.907, 21.129], [8.601, 0.406, 22.511], [9.601, 0.404, 15.273], [4.599, 7.412, 20.935], [3.354, 0.408, 22.52], [6.015, 2.158, 21.41], [5.817, 5.703, 19.318], [1.402, 9.024, 17.369], [1.634, 1.929, 17.297], [9.852, 3.911, 20.925], [3.344, 2.493, 18.378], [9.85, 0.409, 20.928], [4.65, 2.162, 22.887], [5.401, 9.236, 19.102], [4.6, 0.412, 20.933], [0.768, 5.658, 21.41], [6.07, 3.962, 17.239], [0.3, 7.222, 17.32], [0.515, 2.041, 19.205], [9.849, 7.41, 20.925], [1.88, 7.41, 21.13], [8.492, 2.247, 18.728], [9.898, 2.161, 22.885], [7.458, 9.159, 22.934], [7.458, 5.654, 22.939], [7.406, 5.708, 16.85], [6.015, 9.158, 21.412], [8.6, 3.889, 16.723], [8.71, 4.361, 13.855], [2.207, 2.159, 22.946], [9.497, 7.349, 18.904], [9.449, 0.38, 18.838], [8.478, 5.561, 18.652], [2.208, 9.159, 22.945], [0.546, 9.054, 19.189], [3.352, 7.409, 22.522], [7.13, 0.408, 21.119], [4.6, 3.916, 20.935], [1.88, 0.409, 21.132], [6.538, 5.626, 14.869], [0.767, 2.158, 21.414], [5.78, 2.132, 19.291], [7.272, 2.195, 17.053], [8.093, 0.249, 17.231], [9.899, 9.155, 22.885], [8.604, 7.405, 22.511], [9.801, 3.915, 18.752], [7.457, 2.156, 22.934], [4.427, 0.618, 18.813], [4.506, 7.151, 18.821], [0.766, 9.158, 21.413], [10.167, 4.095, 15.193], [7.13, 3.909, 21.12], [5.584, 7.38, 17.104], [0.823, 3.9, 17.411], [3.032, 1.391, 15.748], [7.127, 7.406, 21.127], [3.352, 3.908, 22.521], [9.899, 5.656, 22.882], [8.603, 3.906, 22.51], [5.297, 3.537, 13.768], [9.053, 6.144, 15.497], [4.65, 5.659, 22.896], [2.66, 0.025, 18.093], [2.207, 5.659, 22.941], [4.729, 3.931, 18.771], [3.045, 7.779, 17.442], [0.259, 0.283, 17.201], [4.652, 9.161, 22.891], [6.013, 5.656, 21.418], [8.51, 5.851, 11.319], [0.764, 3.305, 13.332], [0.456, 5.665, 19.35], [4.296, 8.1, 16.448], [8.26, 7.651, 17.162], [7.039, 9.08, 17.794], [9.602, 7.492, 16.199], [10.446, 8.894, 15.603], [3.823, 5.732, 14.788], [8.131, 5.851, 14.156], [6.938, 0.631, 14.085], [8.106, 7.016, 13.029], [5.288, 0.741, 14.329], [10.272, 8.334, 13.024], [5.401, 0.907, 16.972], [7.318, 3.156, 13.184], [4.132, 9.412, 15.788], [0.053, 2.218, 15.785], [1.652, 5.705, 17.597], [4.261, 1.928, 13.082], [0.552, 6.998, 11.71], [0.671, 8.477, 14.265], [1.09, 1.674, 13.014], [1.902, 5.708, 12.778]]}, "structure_after_r2SCAN": {"cell_angstrom": [10.5, 10.5, 28.0], "elements": "Si Si O O Si O Si O Si Si O O O O O O Si O O Si O O Si O O O O O Si O O O O Si O O Si Si O O Si O Si Si O O Si Si O O O O O O Si O O O O O O O Si O O Si O Si Si O O Si O O O Hf Hf O Hf Hf O Hf Hf O O O O O O Hf O O O O O O O O O Hf Hf O O O Hf Hf O O O Hf O O O O Hf O Hf O O Hf Hf O Hf Hf Hf Hf O O O O O Hf O Hf O O O O O Hf O O O Hf Mg O O Be O Mg Be O O Be Be O O O O Mg O O Mg Mg Mg Be Be O", "tags": "101011110001111000100001101100000001100111100011101010011100011000010001112212221112122122111221222121121112122221211122121121211122221121211122111111111111111111111111", "positions_angstrom": [[1.132, 4.216, 12.035], [3.743, 7.962, 6.094], [1.944, 7.545, 14.394], [6.683, 7.696, 7.989], [2.266, 5.974, 14.271], [1.293, 7.76, 9.538], [7.436, 0.151, 11.177], [2.72, 5.629, 9.151], [7.82, 4.75, 7.147], [2.595, 2.684, 7.424], [5.491, 1.182, 6.26], [8.046, 9.453, 14.059], [8.076, 9.22, 11.563], [7.694, 1.446, 14.94], [6.009, 10.284, 10.461], [7.615, 5.301, 8.666], [2.109, 6.927, 8.404], [10.08, 1.79, 8.26], [6.278, 6.525, 10.459], [6.416, 6.373, 8.874], [4.412, 10.348, 8.222], [3.906, 3.559, 7.743], [4.159, 0.345, 6.686], [8.498, 1.012, 10.286], [7.086, 1.081, 12.465], [9.396, 4.462, 6.984], [5.025, 5.738, 12.534], [7.089, 4.322, 11.533], [6.806, 7.455, 6.377], [1.114, 6.364, 7.272], [6.284, 1.548, 8.757], [2.072, 2.208, 8.86], [2.573, 7.153, 5.242], [4.028, 4.717, 8.864], [5.128, 5.672, 8.211], [2.235, 3.603, 11.033], [10.205, 8.35, 9.449], [6.64, 1.864, 7.191], [7.368, 5.939, 6.122], [2.44, 1.366, 12.178], [4.351, 0.209, 15.454], [10.41, 5.005, 11.358], [10.019, 0.996, 9.72], [9.496, 8.738, 6.449], [3.752, 9.564, 5.794], [1.523, 3.654, 6.75], [5.751, 5.143, 11.231], [2.294, 2.009, 10.553], [4.724, 4.315, 10.28], [0.493, 5.216, 5.054], [1.298, 5.115, 15.236], [6.892, 3.44, 6.914], [3.992, 1.489, 10.346], [9.544, 8.254, 8.01], [1.056, 6.641, 5.68], [9.503, 7.325, 10.434], [10.418, 9.921, 9.689], [0.582, 1.65, 10.742], [3.296, 7.754, 7.658], [2.926, 1.389, 6.533], [8.011, 1.134, 6.794], [0.073, 0.449, 13.501], [5.13, 4.952, 13.953], [10.473, 7.84, 5.497], [5.292, 7.533, 5.762], [9.605, 1.288, 6.766], [10.063, 10.273, 6.384], [5.097, 0.682, 9.462], [0.107, 3.94, 6.046], [7.954, 8.522, 5.907], [10.096, 2.412, 5.658], [8.585, 8.394, 12.876], [3.354, 5.161, 18.273], [8.419, 8.862, 19.044], [1.823, 3.615, 20.902], [8.543, 0.114, 22.284], [9.528, 0.19, 15.083], [4.541, 7.12, 20.709], [3.296, 0.116, 22.294], [5.957, 1.866, 21.183], [5.771, 5.412, 19.093], [1.354, 8.74, 17.137], [1.59, 1.646, 17.084], [9.794, 3.619, 20.698], [3.295, 2.2, 18.169], [9.793, 0.117, 20.702], [4.592, 1.87, 22.66], [5.367, 8.952, 18.888], [4.542, 0.12, 20.706], [0.71, 5.366, 21.184], [6.004, 3.693, 17.03], [0.252, 6.954, 17.115], [0.472, 1.751, 18.991], [9.791, 7.118, 20.699], [1.822, 7.118, 20.904], [8.454, 1.962, 18.549], [9.84, 1.869, 22.658], [7.4, 8.867, 22.708], [7.4, 5.362, 22.713], [7.349, 5.437, 16.694], [5.957, 8.866, 21.186], [8.552, 3.62, 16.564], [8.688, 4.141, 13.686], [2.15, 1.867, 22.719], [9.449, 7.079, 18.693], [9.414, 0.096, 18.619], [8.436, 5.289, 18.48], [2.151, 8.867, 22.718], [0.506, 8.775, 18.969], [3.295, 7.117, 22.295], [7.072, 0.116, 20.892], [4.542, 3.624, 20.708], [1.822, 0.117, 20.905], [6.524, 5.371, 14.728], [0.709, 1.866, 21.187], [5.74, 1.846, 19.055], [7.204, 1.937, 16.906], [8.049, -0.014, 17.034], [9.841, 8.863, 22.658], [8.546, 7.113, 22.285], [9.751, 3.631, 18.531], [7.399, 1.864, 22.707], [4.371, 0.325, 18.587], [4.464, 6.863, 18.595], [0.708, 8.866, 21.187], [10.134, 3.86, 15.024], [7.072, 3.617, 20.893], [5.541, 7.08, 16.892], [0.785, 3.623, 17.218], [2.972, 1.09, 15.546], [7.069, 7.114, 20.9], [3.295, 3.616, 22.294], [9.841, 5.364, 22.655], [8.545, 3.614, 22.283], [5.208, 3.367, 13.586], [9.037, 5.875, 15.343], [4.592, 5.367, 22.67], [2.61, -0.267, 17.881], [2.149, 5.367, 22.714], [4.661, 3.646, 18.554], [3.014, 7.524, 17.241], [0.224, 0.009, 16.98], [4.594, 8.869, 22.664], [5.955, 5.364, 21.191], [8.552, 5.678, 11.175], [0.733, 3.153, 13.215], [0.413, 5.384, 19.132], [4.262, 7.809, 16.228], [8.202, 7.379, 16.977], [6.996, 8.819, 17.575], [9.54, 7.232, 16.024], [10.318, 8.644, 15.432], [3.8, 5.561, 14.72], [8.119, 5.626, 14.01], [6.875, 0.443, 13.932], [8.082, 6.83, 12.92], [5.234, 0.525, 14.12], [10.249, 8.15, 12.881], [5.343, 0.634, 16.759], [7.265, 2.989, 13.042], [4.155, 9.128, 15.562], [-0.012, 1.97, 15.611], [1.597, 5.425, 17.409], [4.239, 1.732, 12.867], [0.598, 6.87, 11.563], [0.595, 8.233, 14.149], [0.977, 1.495, 12.804], [1.901, 5.581, 12.705]]}, "run_times": ["melt and quench of 2 cells with the learned potential PET-MAD, 64 runs (168 atoms): 2,767 to 6,503 s each on 4 vCPUs (AMD EPYC, Intel Xeon).", "r²SCAN relaxation, 128 runs (168 atoms): 121 to 727 s each on 16 vCPUs (AMD EPYC, Intel Xeon).", "HSE06 single point, 4 runs (168 atoms): 395 to 955 s each on 16 vCPUs (AMD EPYC, Intel Xeon)."]}